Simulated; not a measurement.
{"formula": "Y4ZrZn5", "space_group": "P4/mmm", "property": "electric field gradients and quadrupole couplings", "method": {"name": "r²SCAN", "program": "dft", "known_error": "In our tests on 74 crystals, none a known magnet or with a U, 83 quadrupole couplings lay typically 10% from the measured ones, but small ones can be far off, and in four salts with nearly degenerate d orbitals Fe's Mössbauer splittings were mostly 1.6 to 3 times too large."}, "notes": ["The gradients are for atoms at rest. Vzz is the tensor's principal value of largest size. A coupling is the size of eQVzz/h, for the isotope's tabulated quadrupole moment Q (Stone, IAEA, INDC(NDS)-0833, 2021). A site's number counts its element's sites in the structure's order.", "The gradients are those of the magnetic state, whose order, uneven filling of the orbitals or slight distortion can give a site a gradient or an asymmetry that the structure's symmetry forbids. Where it makes a site's atoms differ, the largest is given. An NQR line leaves out the hyperfine field of that order, which would split it."], "caution": "Some of these results are doubtful; see the notes after them.", "values": {"sites": {"Y1": {"Vzz_1e21_V_per_m2": -2.29, "asymmetry": 0.0}, "Y2": {"Vzz_1e21_V_per_m2": -0.66, "asymmetry": 0.0}, "Zr": {"Vzz_1e21_V_per_m2": 4.79, "asymmetry": 0.0, "isotope": "91Zr", "quadrupole_coupling_size_MHz": 20.4, "highest_NQR_line_MHz": 6.12}, "Zn1": {"Vzz_1e21_V_per_m2": -0.33, "asymmetry": 0.0, "Vzz_axis": "along c", "isotope": "67Zn", "quadrupole_coupling_size_MHz": 0.962, "highest_NQR_line_MHz": 0.289}, "Zn2": {"Vzz_1e21_V_per_m2": 0.34, "asymmetry": 0.0, "Vzz_axis": "along c (towards a neighbouring Zn)", "isotope": "67Zn", "quadrupole_coupling_size_MHz": 1.01, "highest_NQR_line_MHz": 0.303}, "Zn3": {"Vzz_1e21_V_per_m2": -0.4, "asymmetry": 0.0, "Vzz_axis": "along c", "isotope": "67Zn", "quadrupole_coupling_size_MHz": 1.18, "highest_NQR_line_MHz": 0.354}}}, "structure": {"cell": {"a": 3.524, "c": 17.492}, "sites": [["Y", "2g", 0, 0, 0.1904], ["Y", "2g", 0, 0, 0.3966], ["Zr", "1a", 0, 0, 0], ["Zn", "1d", 0.5, 0.5, 0.5], ["Zn", "2h", 0.5, 0.5, 0.0854], ["Zn", "2h", 0.5, 0.5, 0.2935]], "relaxed_in": "r²SCAN", "starting_structure": "a calculated one from the Alexandria database"}, "ground_state": {"method": "r²SCAN", "program": "dft", "energy_above_hull_meV_per_atom": 17, "magnetic_order": "antiferromagnetic"}, "notes_on_the_results": {"notes": ["At Zn1, a coarser mesh of k-points changes the gradient by 7%.", "At Zn2, a coarser mesh of k-points changes the gradient by 7%.", "At Zn3, a coarser mesh of k-points changes the gradient by 20%.", "At Y1, Y2 and Zr, a coarser mesh of k-points may change the gradient by up to a quarter, or by 0.04 × 10²¹ V/m² where it is small.", "The remaining notes are on the crystal's structure and ground state.", "DFT often gives a metal weak moments that the real one lacks, so this one's may not be real."]}, "run_times": {"this_property": ["r²SCAN single point with electric field gradients, 2 runs (20 atoms, spin-polarised): 29 s (196 k-points) and 67 s (486 k-points) on 16 vCPUs (AMD EPYC)."]}}